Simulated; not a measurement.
{"series": "dissociative adsorption, as the site changes (reaction: SiF₄(g) → SiF₃* + F*; crystal: 4H-SiC; face: (0001) with bilayer steps; cover of the other sites: H)", "what_changes": "the site", "about": "These values are gathered from the members' own records, and the series may have further members that aren't given here. A pair of members is compared in the methods that have both. The methods disagree on it if two put it in opposite orders, each by more than any stated margin, and it's otherwise too close to tell if one is within that margin. Signs are counted likewise. A percentage is null where the mean size is within the margin. Agreement between methods doesn't show that they're right.", "quantities": [{"quantity": "the barrier from the lowest earlier minimum on the surface to the saddle, in eV", "methods_and_checks": ["Plane-wave PAW DFT on slabs in the DFT code, with no zero-point terms. A learned potential proposed the structures, r²SCAN+rVV10 converged them, and any other method is a single point on those. This sort of step missed our check against measurements. Against 3 measured activation energies of hydrides' and HCl's sticking on Si(001) and Ge(001), with zero-point terms added and the lowest of our mechanisms for each, r²SCAN+rVV10 was off by 0.33 eV on average (98% of their mean size), and too low in each. On the same structures the error was 0.26 eV (77%) in HSE06-D3(BJ), 0.21 eV (62%) in rev-vdW-DF2, 0.19 eV (57%) in RPBE. An apparent activation energy of sticking is only a rough measure of the saddle's energy from the gas. RPBE has no dispersion term, so can put a state that dispersion binds, as it does a large adsorbed molecule, far too high. The methods' agreement is therefore also counted without it."], "members": [{"member": "at an atom of a step's edge and a top atom bonded to it (bare C and bare Si)", "r²SCAN+rVV10": 0.08, "HSE06-D3(BJ)": 0.07, "rev-vdW-DF2": 0.12, "RPBE": 0.3, "ωB97M-V": 0.05}, {"member": "at an atom of a step's edge and the lower terrace's nearest (bare C and bare Si)", "note": "No path was found."}, {"member": "at two neighbouring atoms of a step's edge (bare C and bare C)", "note": "Its own record lists a doubt.", "r²SCAN+rVV10": 1.38, "HSE06-D3(BJ)": 1.59, "rev-vdW-DF2": 1.12, "RPBE": 1.66}], "agreement": {"margin": 0.03, "all methods but RPBE": {"on_each_member's_sign": {"agree": 2, "disagree": 0}, "on_each_pair's_order": {"agree": 1, "disagree": 0}}, "all methods": {"on_each_member's_sign": {"agree": 2, "disagree": 0}, "on_each_pair's_order": {"agree": 1, "disagree": 0}}, "HSE06-D3(BJ) against r²SCAN+rVV10": {"on_each_member's_sign": {"agree": 2, "disagree": 0}, "on_each_pair's_order": {"agree": 1, "disagree": 0}, "mean_difference": 0.1, "mean_absolute_difference_as_percent_of_the_mean_size": 15.1, "mean_absolute_difference_in_changes_between_members_as_percent_of_their_mean_size": 16.9}, "rev-vdW-DF2 against r²SCAN+rVV10": {"on_each_member's_sign": {"agree": 2, "disagree": 0}, "on_each_pair's_order": {"agree": 1, "disagree": 0}, "mean_difference": -0.11, "mean_absolute_difference_as_percent_of_the_mean_size": 20.5, "mean_absolute_difference_in_changes_between_members_as_percent_of_their_mean_size": 23.1}, "RPBE against r²SCAN+rVV10": {"on_each_member's_sign": {"agree": 2, "disagree": 0}, "on_each_pair's_order": {"agree": 1, "disagree": 0}, "mean_difference": 0.25, "mean_absolute_difference_as_percent_of_the_mean_size": 34.2, "mean_absolute_difference_in_changes_between_members_as_percent_of_their_mean_size": 4.6}}}, {"quantity": "the largest rise on the whole way from the reactants to the products, any desorption included, in eV", "methods_and_checks": ["Plane-wave PAW DFT on slabs in the DFT code, with no zero-point terms. A learned potential proposed the structures, r²SCAN+rVV10 converged them, and any other method is a single point on those. This sort of step missed our check against measurements. Against 3 measured activation energies of hydrides' and HCl's sticking on Si(001) and Ge(001), with zero-point terms added and the lowest of our mechanisms for each, r²SCAN+rVV10 was off by 0.33 eV on average (98% of their mean size), and too low in each. On the same structures the error was 0.26 eV (77%) in HSE06-D3(BJ), 0.21 eV (62%) in rev-vdW-DF2, 0.19 eV (57%) in RPBE. An apparent activation energy of sticking is only a rough measure of the saddle's energy from the gas. RPBE has no dispersion term, so can put a state that dispersion binds, as it does a large adsorbed molecule, far too high. The methods' agreement is therefore also counted without it."], "members": [{"member": "at an atom of a step's edge and a top atom bonded to it (bare C and bare Si)", "r²SCAN+rVV10": 0.08, "HSE06-D3(BJ)": 0.07, "rev-vdW-DF2": 0.12, "RPBE": 0.46, "ωB97M-V": 0.05}, {"member": "at an atom of a step's edge and the lower terrace's nearest (bare C and bare Si)", "note": "No path was found."}, {"member": "at two neighbouring atoms of a step's edge (bare C and bare C)", "note": "Its own record lists a doubt.", "r²SCAN+rVV10": 1.38, "HSE06-D3(BJ)": 1.59, "rev-vdW-DF2": 1.12, "RPBE": 1.79}], "agreement": {"margin": 0.03, "all methods but RPBE": {"on_each_member's_sign": {"agree": 2, "disagree": 0}, "on_each_pair's_order": {"agree": 1, "disagree": 0}}, "all methods": {"on_each_member's_sign": {"agree": 2, "disagree": 0}, "on_each_pair's_order": {"agree": 1, "disagree": 0}}, "HSE06-D3(BJ) against r²SCAN+rVV10": {"on_each_member's_sign": {"agree": 2, "disagree": 0}, "on_each_pair's_order": {"agree": 1, "disagree": 0}, "mean_difference": 0.1, "mean_absolute_difference_as_percent_of_the_mean_size": 15.1, "mean_absolute_difference_in_changes_between_members_as_percent_of_their_mean_size": 16.9}, "rev-vdW-DF2 against r²SCAN+rVV10": {"on_each_member's_sign": {"agree": 2, "disagree": 0}, "on_each_pair's_order": {"agree": 1, "disagree": 0}, "mean_difference": -0.11, "mean_absolute_difference_as_percent_of_the_mean_size": 20.5, "mean_absolute_difference_in_changes_between_members_as_percent_of_their_mean_size": 23.1}, "RPBE against r²SCAN+rVV10": {"on_each_member's_sign": {"agree": 2, "disagree": 0}, "on_each_pair's_order": {"agree": 1, "disagree": 0}, "mean_difference": 0.395, "mean_absolute_difference_as_percent_of_the_mean_size": 54.1, "mean_absolute_difference_in_changes_between_members_as_percent_of_their_mean_size": 2.3}}}, {"quantity": "the saddle's energy from the gas, in eV", "methods_and_checks": ["Plane-wave PAW DFT on slabs in the DFT code, with no zero-point terms. A learned potential proposed the structures, r²SCAN+rVV10 converged them, and any other method is a single point on those. This sort of step missed our check against measurements. Against 3 measured activation energies of hydrides' and HCl's sticking on Si(001) and Ge(001), with zero-point terms added and the lowest of our mechanisms for each, r²SCAN+rVV10 was off by 0.33 eV on average (98% of their mean size), and too low in each. On the same structures the error was 0.26 eV (77%) in HSE06-D3(BJ), 0.21 eV (62%) in rev-vdW-DF2, 0.19 eV (57%) in RPBE. An apparent activation energy of sticking is only a rough measure of the saddle's energy from the gas. RPBE has no dispersion term, so can put a state that dispersion binds, as it does a large adsorbed molecule, far too high. The methods' agreement is therefore also counted without it."], "members": [{"member": "at an atom of a step's edge and a top atom bonded to it (bare C and bare Si)", "r²SCAN+rVV10": -0.28, "HSE06-D3(BJ)": -0.31, "rev-vdW-DF2": -0.16, "RPBE": 0.46, "ωB97M-V": -0.36}, {"member": "at an atom of a step's edge and the lower terrace's nearest (bare C and bare Si)", "note": "No path was found."}, {"member": "at two neighbouring atoms of a step's edge (bare C and bare C)", "note": "Its own record lists a doubt.", "r²SCAN+rVV10": 1.15, "HSE06-D3(BJ)": 1.31, "rev-vdW-DF2": 0.93, "RPBE": 1.79}], "agreement": {"margin": 0.03, "all methods but RPBE": {"on_each_member's_sign": {"agree": 2, "disagree": 0}, "on_each_pair's_order": {"agree": 1, "disagree": 0}}, "all methods": {"on_each_member's_sign": {"agree": 1, "disagree": 1}, "on_each_pair's_order": {"agree": 1, "disagree": 0}}, "HSE06-D3(BJ) against r²SCAN+rVV10": {"on_each_member's_sign": {"agree": 2, "disagree": 0}, "on_each_pair's_order": {"agree": 1, "disagree": 0}, "mean_difference": 0.065, "mean_absolute_difference_as_percent_of_the_mean_size": 13.3, "mean_absolute_difference_in_changes_between_members_as_percent_of_their_mean_size": 13.3}, "rev-vdW-DF2 against r²SCAN+rVV10": {"on_each_member's_sign": {"agree": 2, "disagree": 0}, "on_each_pair's_order": {"agree": 1, "disagree": 0}, "mean_difference": -0.05, "mean_absolute_difference_as_percent_of_the_mean_size": 23.8, "mean_absolute_difference_in_changes_between_members_as_percent_of_their_mean_size": 23.8}, "RPBE against r²SCAN+rVV10": {"on_each_member's_sign": {"agree": 1, "disagree": 1}, "on_each_pair's_order": {"agree": 1, "disagree": 0}, "mean_difference": 0.69, "mean_absolute_difference_as_percent_of_the_mean_size": 96.5, "mean_absolute_difference_in_changes_between_members_as_percent_of_their_mean_size": 7.0}}}, {"quantity": "the adsorption energy, in eV", "methods_and_checks": ["Plane-wave PAW DFT on slabs in the DFT code, with no zero-point terms. A learned potential proposed the structures, r²SCAN+rVV10 converged them, and any other method is a single point on those. This sort of step missed our check against measurements. Against 3 measured activation energies of hydrides' and HCl's sticking on Si(001) and Ge(001), with zero-point terms added and the lowest of our mechanisms for each, r²SCAN+rVV10 was off by 0.33 eV on average (98% of their mean size), and too low in each. On the same structures the error was 0.26 eV (77%) in HSE06-D3(BJ), 0.21 eV (62%) in rev-vdW-DF2, 0.19 eV (57%) in RPBE. An apparent activation energy of sticking is only a rough measure of the saddle's energy from the gas. RPBE has no dispersion term, so can put a state that dispersion binds, as it does a large adsorbed molecule, far too high. The methods' agreement is therefore also counted without it."], "members": [{"member": "at an atom of a step's edge and a top atom bonded to it (bare C and bare Si)", "r²SCAN+rVV10": -0.37, "HSE06-D3(BJ)": -0.38, "rev-vdW-DF2": -0.28, "RPBE": 0.16, "ωB97M-V": -0.41}, {"member": "at an atom of a step's edge and the lower terrace's nearest (bare C and bare Si)", "note": "Its own record lists a doubt.", "r²SCAN+rVV10": -0.26, "HSE06-D3(BJ)": -0.29, "rev-vdW-DF2": -0.21, "RPBE": 0.13}, {"member": "at two neighbouring atoms of a step's edge (bare C and bare C)", "note": "Its own record lists a doubt.", "r²SCAN+rVV10": -0.24, "HSE06-D3(BJ)": -0.27, "rev-vdW-DF2": -0.19, "RPBE": 0.14}], "agreement": {"margin": 0.03, "all methods but RPBE": {"on_each_member's_sign": {"agree": 3, "disagree": 0}, "on_each_pair's_order": {"agree": 2, "disagree": 0, "too_close_to_tell": 1}}, "all methods": {"on_each_member's_sign": {"agree": 0, "disagree": 3}, "on_each_pair's_order": {"agree": 0, "disagree": 0, "too_close_to_tell": 3}}, "HSE06-D3(BJ) against r²SCAN+rVV10": {"on_each_member's_sign": {"agree": 3, "disagree": 0}, "on_each_pair's_order": {"agree": 2, "disagree": 0, "too_close_to_tell": 1}, "mean_difference": -0.0233, "mean_absolute_difference_as_percent_of_the_mean_size": 8.0, "mean_absolute_difference_in_changes_between_members_as_percent_of_their_mean_size": 15.4}, "rev-vdW-DF2 against r²SCAN+rVV10": {"on_each_member's_sign": {"agree": 3, "disagree": 0}, "on_each_pair's_order": {"agree": 2, "disagree": 0, "too_close_to_tell": 1}, "mean_difference": 0.0633, "mean_absolute_difference_as_percent_of_the_mean_size": 21.8, "mean_absolute_difference_in_changes_between_members_as_percent_of_their_mean_size": 30.8}, "RPBE against r²SCAN+rVV10": {"on_each_member's_sign": {"agree": 0, "disagree": 3}, "on_each_pair's_order": {"agree": 0, "disagree": 0, "too_close_to_tell": 3}, "mean_difference": 0.433, "mean_absolute_difference_as_percent_of_the_mean_size": 149.4, "mean_absolute_difference_in_changes_between_members_as_percent_of_their_mean_size": 115.4}}}, {"quantity": "the reaction energy, in eV", "methods_and_checks": ["Plane-wave PAW DFT on slabs in the DFT code, with no zero-point terms. A learned potential proposed the structures, r²SCAN+rVV10 converged them, and any other method is a single point on those. This sort of step missed our check against measurements. Against 3 measured activation energies of hydrides' and HCl's sticking on Si(001) and Ge(001), with zero-point terms added and the lowest of our mechanisms for each, r²SCAN+rVV10 was off by 0.33 eV on average (98% of their mean size), and too low in each. On the same structures the error was 0.26 eV (77%) in HSE06-D3(BJ), 0.21 eV (62%) in rev-vdW-DF2, 0.19 eV (57%) in RPBE. An apparent activation energy of sticking is only a rough measure of the saddle's energy from the gas. RPBE has no dispersion term, so can put a state that dispersion binds, as it does a large adsorbed molecule, far too high. The methods' agreement is therefore also counted without it."], "members": [{"member": "at an atom of a step's edge and a top atom bonded to it (bare C and bare Si)", "r²SCAN+rVV10": -2.65, "HSE06-D3(BJ)": -2.71, "rev-vdW-DF2": -2.4, "RPBE": -1.53, "ωB97M-V": -2.76}, {"member": "at an atom of a step's edge and the lower terrace's nearest (bare C and bare Si)", "note": "Its own record lists a doubt.", "r²SCAN+rVV10": -3.27, "HSE06-D3(BJ)": -3.48, "rev-vdW-DF2": -3.14, "RPBE": -2.19}, {"member": "at two neighbouring atoms of a step's edge (bare C and bare C)", "note": "Its own record lists a doubt.", "r²SCAN+rVV10": -0.78, "HSE06-D3(BJ)": -1.06, "rev-vdW-DF2": -1.01, "RPBE": -0.03}], "agreement": {"margin": 0.03, "all methods but RPBE": {"on_each_member's_sign": {"agree": 3, "disagree": 0}, "on_each_pair's_order": {"agree": 3, "disagree": 0}}, "all methods": {"on_each_member's_sign": {"agree": 2, "disagree": 0, "too_close_to_tell": 1}, "on_each_pair's_order": {"agree": 3, "disagree": 0}}, "HSE06-D3(BJ) against r²SCAN+rVV10": {"on_each_member's_sign": {"agree": 3, "disagree": 0}, "on_each_pair's_order": {"agree": 3, "disagree": 0}, "mean_difference": -0.183, "mean_absolute_difference_as_percent_of_the_mean_size": 8.2, "mean_absolute_difference_in_changes_between_members_as_percent_of_their_mean_size": 8.8}, "rev-vdW-DF2 against r²SCAN+rVV10": {"on_each_member's_sign": {"agree": 3, "disagree": 0}, "on_each_pair's_order": {"agree": 3, "disagree": 0}, "mean_difference": 0.05, "mean_absolute_difference_as_percent_of_the_mean_size": 9.1, "mean_absolute_difference_in_changes_between_members_as_percent_of_their_mean_size": 19.3}, "RPBE against r²SCAN+rVV10": {"on_each_member's_sign": {"agree": 2, "disagree": 0, "too_close_to_tell": 1}, "on_each_pair's_order": {"agree": 3, "disagree": 0}, "mean_difference": 0.983, "mean_absolute_difference_as_percent_of_the_mean_size": 44.0, "mean_absolute_difference_in_changes_between_members_as_percent_of_their_mean_size": 14.9}}}]}